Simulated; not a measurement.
{"film": "amorphous Ga₂O₃", "defect": "one added H", "method": "Plane-wave PAW DFT in VASP 6.6.1, with the potentials In_d, Ga_d_GW, Zn, O and H, at 450 eV, in a periodic amorphous cell of about 72 metal atoms, made self-consistent at the one k-point (¼, ¼, ¼). Each run begins with a rough one in PBEsol, which in a charged cell gives a BRMIX warning, as it starts from neutral atoms. Every run is a single point at a structure that r²SCAN relaxed in our DFT code, in a cell that a learned potential had quenched. A defect's structure is a minimum from a search about one site. It needn't be the lowest there, nor its charge the stable one. The cell has one defect for about 100 O, and a uniform background cancels any charge. Its O are matched to the perfect film's by the least movement, which also names any vacant site, and a distance from the defect is from the nearest of that site and its H. r²SCAN and LAK are meta-GGAs, and HSE06 is a screened hybrid. A hyperfine coupling, as ESR or ENDOR sees it, is between the cell's one unpaired electron and a nucleus, with the atoms at rest, scalar relativity and no spin–orbit coupling. It has an isotropic (Fermi contact) part and a dipolar one, and its principal values include both. The core's polarisation is included for O, and left out for the metals. The nuclear g-factors are 5.586 for ¹H, −0.758 for ¹⁷O, 1.231 for ¹¹⁵In, 1.344 for ⁶⁹Ga and 0.350 for ⁶⁷Zn, from PySCF's table. An atom's spin is that within its own sphere, so the atoms' spins add up to less than one, and H's small sphere holds only about 37% of a neutral H atom's. The spread is the share of the atoms over which the spin lies, by the participation ratio of their spins' sizes. The pattern's standard deviation is that in field of all the ESR lines together, resolved splittings included, from the couplings of all the cell's In, Ga and H, taken as those isotopes, over all directions, at a g of 2 and in a much greater field. It isn't one line's width, and where one nucleus gives most of it, ESR may see separate lines. In, Ga and Zn count as bonded to O within 2.65, 2.35 and 2.5 Å, and to H within 2.45, 2.2 and 2.25, and H to O within 1.3.", "film's_making": "The film is modelled by 8 cubic, periodic and stoichiometric cells of 180 atoms, with no surface and no hydrogen of their own. A learned potential cooled each from a melt, at 10 K/ps from 1,900 to 700 K, at no pressure. r²SCAN relaxed the cells to zero pressure, though a cube keeps a shear stress of about 1 GPa, and aged them: it put a vacancy (neutral, and +2) or a proton at each O, or a hydride beside each metal atom, relaxed, undid that and relaxed again, and kept any form that was over 0.04 eV lower with no O–O or metal–metal bond. A wider search can still find lower ones. A sputtered or ALD film isn't made so, and its structure may differ.", "known_errors": "Such a form is almost never the stable one, and many sites have none. Of about 2,100, 99% lay over the mean of the two neighbouring charges in HSE06, and a neutral H atom by 1.7 to 3.2 eV. In eight small radicals in r²SCAN, each element's largest principal values were on average within 3% of those of PySCF with all electrons. In another, whose spin lies in a p orbital of O, r²SCAN's isotropic part there was 50% too large, and HSE06's 4%. At a Zn with spin in its d shell, the core's term that is left out can exceed the isotropic coupling. In six defects' cells in r²SCAN, four k-points moved the largest isotropic coupling by at most 3%, though in three the gap closed, so a larger cell, which wasn't tried, might not hold the electron so. LAK's and HSE06's values are at r²SCAN's structure, and would differ at their own. No second code has repeated a film.", "lab_check": "Against the largest principal values at ten nuclei, of interstitial Zn in ZnSe, H in CaF₂, muonium in MgO and the radicals ZnH, GaO and InO, HSE06's median miss was 5%, with eight within 30%, which passes our bars of 15% and three quarters. r²SCAN's was 5%, and LAK's 6%. But the only Ga and In among them, in GaO and InO, were 46 and 68% too small in HSE06, 30 and 44% in r²SCAN, and 10 and 12% in LAK. We found no measured coupling of a vacancy, or in a film.", "series": "Hyperfine couplings: added H atoms in amorphous Ga₂O₃", "cell": {"name": "cell 2, site 114", "atoms_with_no_defect": "Ga72 O108", "side_Å": 12.88, "film's_density_g/cm³": 5.26}, "charge": "0", "hydrogen_is": "H on metal", "electrons": "one fewer than O²⁻, OH⁻, H⁻ and H₂ need, as with a neutral H atom or a hole on O", "energy_over_the_mean_of_the_two_neighbouring_charges'_forms_(at_−1,_the_one_that_was_searched_as_H⁻_on_metal)_in_HSE06_in_dft,_which_is_positive_if_this_form_is_never_the_stable_one_eV": 2.35, "spin's_spread": {"r²SCAN": 0.019, "LAK": 0.019, "HSE06": 0.018}, "atom_with_the_most_spin_in_its_sphere": {"r²SCAN": "O 76", "LAK": "O 76", "HSE06": "O 76"}, "nuclei,_which_are_any_H_and_the_atoms_with_the_most_spin_or_contact_density": [{"nucleus": "¹H of atom 180", "neighbours_(and_how_many_O_each_metal_has)": "Ga at 1.75 Å (4 O); nearest O at 2.03 and 2.21 Å", "spin_in_s,_p_and_d": {"r²SCAN": "0.242 0.001 0.000", "LAK": "0.245 0.001 0.000", "HSE06": "0.243 0.000 0.000"}, "isotropic_coupling_MHz": {"HSE06": 929}, "principal_values_MHz": {"HSE06": [921, 929, 938]}}, {"nucleus": "¹⁷O of atom 76", "neighbours_(and_how_many_O_each_metal_has)": "Ga at 1.82 Å (4 O), Ga at 1.83 Å (4 O); H at 2.03 Å", "from_the_defect_Å": 2.03, "in_the_perfect_film": "Ga at 1.78 Å (5 O), Ga at 1.78 Å (4 O)", "moved_from_there_Å": 0.39, "spin_in_s,_p_and_d": {"r²SCAN": "0.006 0.321 0.000", "LAK": "0.008 0.340 0.000", "HSE06": "0.006 0.336 0.000"}, "isotropic_coupling_MHz": {"HSE06": -26}, "principal_values_MHz": {"HSE06": [39, 40, -156]}}, {"nucleus": "¹⁷O of atom 98", "neighbours_(and_how_many_O_each_metal_has)": "Ga at 1.80 Å (4 O), Ga at 1.81 Å (5 O), Ga at 1.93 Å (5 O); H at 2.21 Å", "from_the_defect_Å": 2.21, "in_the_perfect_film": "Ga at 1.80 Å (4 O), Ga at 1.82 Å (5 O), Ga at 1.92 Å (5 O)", "moved_from_there_Å": 0.16, "spin_in_s,_p_and_d": {"r²SCAN": "0.004 0.042 0.000", "LAK": "0.004 0.044 0.000", "HSE06": "0.003 0.037 0.000"}, "isotropic_coupling_MHz": {"HSE06": -26.8}, "principal_values_MHz": {"HSE06": [-18.8, -18.9, -42.5]}}, {"nucleus": "⁶⁹Ga of atom 15", "neighbours": "O at 1.82, 1.90, 1.92 and 1.96 Å; H at 1.75 Å; nearest metal Ga at 2.86 Å", "from_the_defect_Å": 1.75, "in_the_perfect_film": "O at 1.78, 1.95, 1.97, 2.00 and 2.06 Å; nearest metal Ga at 2.86 Å", "moved_from_there_Å": 0.29, "spin_in_s,_p_and_d": {"r²SCAN": "-0.010 0.008 0.026", "LAK": "-0.011 0.005 0.025", "HSE06": "-0.011 0.010 0.026"}, "isotropic_coupling_MHz": {"HSE06": -225}, "principal_values_MHz": {"HSE06": [-181, -245, -249]}}, {"nucleus": "⁶⁹Ga of atom 63", "neighbours": "O at 1.82, 1.83, 1.89 and 1.93 Å; nearest metal Ga at 3.08 Å", "from_the_defect_Å": 2.25, "in_the_perfect_film": "O at 1.78, 1.83, 1.90 and 1.95 Å; nearest metal Ga at 3.11 Å", "moved_from_there_Å": 0.09, "spin_in_s,_p_and_d": {"r²SCAN": "-0.005 -0.008 0.001", "LAK": "-0.006 -0.009 0.000", "HSE06": "-0.005 -0.008 0.001"}, "isotropic_coupling_MHz": {"HSE06": -96}, "principal_values_MHz": {"HSE06": [-91, -95, -101]}}, {"nucleus": "⁶⁹Ga of atom 56", "neighbours": "O at 1.80, 1.82, 1.84 and 1.85 Å; nearest metal Ga at 2.83 Å", "from_the_defect_Å": 2.65, "in_the_perfect_film": "O at 1.80, 1.83, 1.85 and 1.85 Å; nearest metal Ga at 2.85 Å", "moved_from_there_Å": 0.23, "spin_in_s,_p_and_d": {"r²SCAN": "-0.001 -0.002 0.000", "LAK": "-0.001 -0.002 0.000", "HSE06": "-0.001 -0.002 0.000"}, "isotropic_coupling_MHz": {"HSE06": -16.7}, "principal_values_MHz": {"HSE06": [-16.4, -16.5, -17.3]}}, {"nucleus": "⁶⁹Ga of atom 32", "neighbours": "O at 1.90, 1.92, 1.95, 1.99 and 2.01 Å; nearest metal Ga at 2.83 Å", "from_the_defect_Å": 4.2, "in_the_perfect_film": "O at 1.86, 1.88, 1.88 and 1.91 Å; nearest metal Ga at 2.92 Å", "moved_from_there_Å": 0.1, "spin_in_s,_p_and_d": {"r²SCAN": "0.001 0.001 0.001", "LAK": "0.001 0.001 0.001", "HSE06": "0.000 0.001 0.001"}, "isotropic_coupling_MHz": {"HSE06": 8.3}, "principal_values_MHz": {"HSE06": [7.2, 7.2, 10.4]}}], "ESR_pattern's_standard_deviation_mT": {"whole": {"r²SCAN": 19.0, "LAK": 19.5, "HSE06": 19.3}, "without_the_nucleus_that_adds_most": {"r²SCAN": 8.8, "LAK": 9.6, "HSE06": 9.9}}, "run_times": ["r²SCAN single point with spin, and hyperfine couplings, in VASP (181 atoms): 1,984 s on 16 vCPUs (AMD EPYC).", "LAK single point with spin, and hyperfine couplings, in VASP (181 atoms): 1,065 s on 16 vCPUs (Intel Xeon).", "HSE06 single point with spin, and hyperfine couplings, in VASP (181 atoms): 3,687 s on 32 vCPUs (AMD EPYC)."]}